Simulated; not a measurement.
{"formula": "Zn2PdF8", "space_group": "C2/m", "property": "relaxed structure and formation energy", "method": {"name": "r²SCAN", "program": "dft", "known_error": "On oxides and halides in our tests, it missed measured formation enthalpies by 0.07 eV per atom and volumes by 1% on average. Its competing phases and elements may have used any of our builds. Put on one zero, their energies agreed within 0.13 meV per atom in nine of ten, but about one magnetic run in fifty ended in another state."}, "notes": ["A learned potential took the relaxation's first steps, and DFT finished it. No distortion of lower symmetry was looked for, except any that an order of spins or orbitals brings, so the crystal may be unstable against one.", "The hull is built from a list of measured and predicted phases of these elements, in the same method. Most of those were relaxed by a learned potential and then loosely by DFT, which in a few left the potential's cell as it was.", "In our tests the cohesive energies of 22 transition metals missed by 0.4 eV per atom on average, and a compound carries its elements' errors in proportion.", "A label such as F1 counts that element's sites, in the structure's order.", "The formation energy is relative to hcp Zn, fcc Pd (ferromagnetic in r²SCAN, unlike the real metal; the moments lower that metal by about 10 meV per Pd atom) and F₂ molecules.", "Our list of phases has no other structure of this formula, so none was compared.", "In our tests on compounds of Rh, Ir, Pd, Pt or Au with oxygen or a halogen, the gap in r²SCAN was typically 30 to 50% narrower than HSE06's, which may itself be too wide."], "values": {"formation_energy_eV_per_atom": -2.032, "energy_above_hull_meV_per_atom": 58, "cohesive_energy_eV_per_atom": 3.31, "band_gap_eV": 2.04, "gap_is_direct": false, "least_direct_gap_eV": 2.14, "density_g_per_cm3": 4.96, "volume_Å3_per_atom": 11.84, "magnetic_order": "none", "dimensions_of_bonding": 3, "is_polar": false, "nearest_neighbours_Å": {"Pd–F": 1.92, "Zn–F": 1.95}, "neighbours": {"Zn": "6 F at 1.95 to 2.11 Å [ZnF₆ octahedron, angles 83 to 104°]", "Pd": "6 F (2 at 1.92 and 4 at 1.93 Å) [PdF₆ octahedron, angles 84 to 96°]", "F1": "1 Pd at 1.92 Å and 1 Zn at 1.95 Å (Pd–F–Zn 136°)", "F2": "3 Zn (1 at 2.01, 1 at 2.10 and 1 at 2.11 Å)", "F3": "1 Pd at 1.93 Å and 1 Zn at 2.02 Å (Pd–F–Zn 140°)"}, "shortest_distances_of_other_pairs_Å": {"Zn–Zn": 3.02, "Zn–Pd": 3.59}, "lowest_mixture_of_other_formulas": [{"formula": "ZnPdF6", "space_group": "R-3", "share_of_atoms": 0.727, "formation_energy_eV_per_atom": -1.902, "structure_is_from": "the Materials Project"}, {"formula": "ZnF2", "space_group": "P4_2/mnm", "share_of_atoms": 0.273, "formation_energy_eV_per_atom": -2.591, "structure_is_from": "the Materials Project"}], "energy_above_that_mixture_meV_per_atom": 58}, "structure": {"cell": {"a": 9.19, "b": 6.773, "c": 4.188, "beta": 91.94}, "sites": [["Zn", "4i", 0.3791, 0, 0.2353], ["Pd", "2a", 0, 0, 0], ["F", "4i", 0.1687, 0, 0.2823], ["F", "4i", 0.4025, 0, 0.7369], ["F", "8j", 0.103, 0.2026, 0.7774]], "relaxed_in": "r²SCAN", "before_relaxation": {"source": "a calculated one from the Alexandria database", "space_group": "C2/m", "cell": {"a": 9.349, "b": 6.891, "c": 4.298, "beta": 92.55}, "sites": [["Zn", "4i", 0.3792, 0, 0.2308], ["Pd", "2a", 0, 0, 0], ["F", "4i", 0.1696, 0, 0.2845], ["F", "4i", 0.4044, 0, 0.7349], ["F", "8j", 0.1042, 0.2015, 0.78]]}}, "notes_on_the_results": {"notes": ["Through its 6 F, Zn shares edges with 2 Zn, and corners with 2 Zn (Zn–F–Zn 168°) and 3 Pd. Through its 6 F, Pd shares corners with 6 Zn.", "No moments survive from a start with parallel spins.", "The band gap is indirect, from Γ to the zone-boundary point k = (1, 0, 0). The least direct gap lies at the zone-boundary point k = (1, 0, −0.5). Here k is in the reciprocal axes of the conventional cell."]}, "run_times": {"relaxation_and_ground_state": ["The learned potential PET-MAD, first guess at the structure, which DFT may not use (11 atoms): 12 s on 4 vCPUs (AMD EPYC).", "r²SCAN single point, 2 runs (11 atoms): 14 s (80 k-points, spin-polarised) and 17 s (288 k-points) on 4 vCPUs (AMD EPYC).", "r²SCAN relaxation (11 atoms, 80 k-points, 6 steps): 19 s on 4 vCPUs (AMD EPYC).", "r²SCAN single point with band energies, 2 runs (11 atoms, 80 k-points): 13 s (bands at 35 k-points) and 37 s (bands at 133 k-points) on 4 vCPUs.", "Together these used 7.5 vCPU-minutes."]}}